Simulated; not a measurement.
{"formula": "Y2O3", "space_group": "Pnma", "property": "self-trapping of a carrier as a small polaron", "of": {"carrier": "electron"}, "method": {"name": "r²SCAN supercell at one k-point, searched from several distortions in PBEsol, with the carrier's self-interaction avoided by taking its energy from an orbital of the distorted, neutral cell and its forces from a run with a twentieth of it", "program": "VASP 6.6.1, with our DFT code for the permittivities", "known_error": "In 34 cases in oxides and halides, of which only three were free holes, it agreed with measurement on whether a carrier traps itself."}, "notes": ["A starting distortion around a single atom was calculated for Y, and for no other element.", "Only a few of the crystal's bonds and sites were distorted, so a trap elsewhere isn't ruled out.", "The remaining notes are on the crystal's structure and ground state.", "The gap in r²SCAN is typically 20 to 30% too narrow, by our tests."], "caution": "The crystal's structure or ground state is in some doubt; see the notes after the results.", "values": {"trapping_energy_eV": 0.0}, "structure": {"cell": {"a": 5.975, "b": 3.315, "c": 12.926}, "sites": [["Y", "4c", 0.1822, 0.25, 0.198], ["Y", "4c", 0.2594, 0.25, 0.9492], ["O", "4c", 0.0255, 0.25, 0.3916], ["O", "4c", 0.1287, 0.25, 0.7806], ["O", "4c", 0.3614, 0.25, 0.5631]], "relaxed_in": "r²SCAN", "starting_structure": "a calculated one from the Materials Cloud three-dimensional crystals database, as copied in the data set Massive Atomic Diversity"}, "ground_state": {"method": "r²SCAN", "program": "our DFT code", "energy_above_hull_meV_per_atom": 101, "magnetic_order": "none"}, "notes_on_the_results": {"notes": ["The supercell has 120 atoms, and its images lie 11.6 Å apart. In that cell, at one mean-value k-point, away from Γ, VASP relaxed three starting distortions with PBEsol, in which none bound the electron, and then the likeliest of them with r²SCAN. In r²SCAN, at that k-point, the undistorted cell's lowest empty orbital is 88% on Y and 12% on O, counting only what lies within spheres about the atoms, which would miss much of it if it is s-like.", "No self-trapped electron was found. From the likeliest starting structure it spread too far to count as localised in both functionals, even when the forces that it exerts on the atoms were artificially increased. So the trapping energy is given as 0. A large polaron, wider than the cell, isn't ruled out.", "The remaining notes are on the crystal's structure and ground state.", "The crystal lies 101 meV per atom above another structure of this formula, a measured one (COD 1513300) in space group Ia-3."]}, "run_times": {"this_property": ["Our DFT code, r²SCAN single point (20 atoms, 36 k-points): 11 s on 4 vCPUs (AMD EPYC).", "Our DFT code, r²SCAN DFPT Γ-point phonons, permittivity and Born charges with their ground state (20 atoms, 36 k-points, further k-points of its own for the field's response): 48 s on 16 vCPUs (AMD EPYC).", "pydefect, finite-size charge corrections, 2 runs: 4 s each on 4 vCPUs (AMD EPYC)."]}}